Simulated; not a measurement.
{"reaction": "Si5H12 + NH3 → Si(SiH3)3(NH2) + SiH4", "what": "Exchange of SiH3 in neopentasilane with NH3, in the gas", "ligands": {"SiH3": "silyl", "NH2": "amido"}, "about": "Each species is calculated as one uncharged molecule in vacuum, in its lowest form found, whatever its form in a real solid, liquid or vapour. Molecules are chosen to fill series, and some have never been made.", "series": ["Exchange of X in SiX4 with NH3, in the gas", "Exchange of SiH3 in Si(SiH3)4 with a co-reactant, in the gas"], "method": {"program": "The DFT code, in Gaussian basis sets, with all electrons and scalar relativity (X2C).", "structures": "Shapes, conformers and spins were searched with the learned potential OrbMol-v2. The lowest few of each spin were then relaxed in PBE0-D3(BJ), which also gave the harmonic vibrations. That used x2c-TZVPPall on C and H, and the energies' basis on other atoms.", "energies": "Single points on those structures, each with a search for lower electronic states, in x2c-TZVPPall (quadruple zeta from K on) with added diffuse functions, and with no counterpoise correction. Open shells are unrestricted, and so is a singlet where that lowers it. Each species has the spin that is lowest in ωB97M-V, which is the main method. ωB97M(2) is a double hybrid.", "CCSD(T)": "On restricted Hartree–Fock orbitals, in x2c-TZVPPall, plus MP2's change on going to x2c-QZVPPall with added diffuse functions. Hf to Hg instead have cc-pwCVTZ-PP and cc-pwCVQZ-PP, with core potentials. The valence is correlated, with any shells just under it, and the rest is frozen. It isn't extrapolated to a complete basis.", "thermal_terms": "An ideal gas at 1 bar, of rigid rotors with PBE0-D3(BJ)'s unscaled harmonic vibrations. The entropy of modes under about 100 cm⁻¹ is damped by Grimme's formula. Only one conformer counts, so entropies and free energies of floppy molecules are rough. All the methods share these terms, and the spin–orbit shift.", "charges_and_bond_orders": "Intrinsic charges and spin populations come from the DFT code's own form of intrinsic atomic orbitals, and bond orders are Wiberg–Mayer indices in similar orbitals.", "spin_orbit_coupling": "Only degenerate radicals' first-order lowering is counted, from their PBE0 orbitals, or for a free atom from the DFT code's built-in PBE atom."}, "check_against_measurements": "This reaction counts as unchecked, as the check had too few cases like it. On 30 measured exchange enthalpies (nearly all the mean, per ligand, of replacing all of a centre's halides, methyls or hydrides with HF or water), ωB97M-V is off by a mean of 5 kJ/mol (11%), and passes the marks that were set beforehand.", "check_of_the_search": "Of 139 random reactions that were searched again, with 2.5 times the effort and other random starts, 0 of 263 species and 2 of 32 saddles came out over 4 kJ/mol lower. The largest fall in a barrier was 41 kJ/mol (13%). The reaction enthalpies moved by a mean of 0.1 kJ/mol (0.04%). That leaves out 1 whose repeat hadn't ended.", "products_less_reactants": {"enthalpy_at_298_K_kJ_per_mol": {"ωB97M-V": -16.5, "PBE0-D3(BJ)": 1.0, "r²SCAN-D4": -7.3, "ωB97M(2)": -15.1, "CCSD(T)": -12.2}, "agreement": "The 5 values leave its sign open, as at least one is within 4 kJ/mol of zero. They span 18 kJ/mol, or 106% of ωB97M-V's.", "its_parts_kJ_per_mol": {"ωB97M-V electronic energy": -6.9, "spin–orbit shift": 0.0, "PBE0-D3(BJ) zero-point energy": -7.6, "heating to 298 K": -2.0}, "PBE0-D3(BJ)_entropy_at_298_K_J_per_mol_K": 11, "ωB97M-V_Gibbs_energy_at_1_bar_kJ_per_mol": {"298 K": -20, "500 K": -24, "700 K": -30}, "D3(BJ)_dispersion's_part_of_PBE0's_value_kJ_per_mol": 4.5}, "barrier": {"path": "One step, in the reactant's spin, in which one molecule of the co-reactant binds to the centre, and passes a hydrogen to the leaving ligand's donor atom. No other mechanism was searched, and one may be faster. Any complex of the two reactants isn't calculated here. Where a Lewis acid meets a base such as NH3 or H2O, the barrier from their complex can be higher by 100 kJ/mol or more.", "search": "It's the lowest found in 16 tries with the learned potential OrbMol-v2, refined in PBE0-D3(BJ). Only the potential's own saddle, which lies close by, was followed downhill to both sides.", "check_against_measurements": "This kind of step is unchecked, as the check had no such case. A check on 9 measured activation energies (of β-hydride elimination from alkyls of B, Al and Ga, and of the decay of SiH4, Si2H6 and GeH4) missed its marks, as only 5 gave a saddle in PBE0. With ωB97M-V added for such saddles, 9 of the same cases give one, and ωB97M-V is off by a mean of 10 kJ/mol (6.3%), and most on Si2H6, whose saddle lies under its products. Its changes between like molecules are 83% off, and too few are clear for a verdict.", "from_the_separate_reactants_to_the_saddle_without_tunnelling": {"enthalpy_at_298_K_kJ_per_mol": {"ωB97M-V": 162.5, "PBE0-D3(BJ)": 151.5, "r²SCAN-D4": 156.6, "ωB97M(2)": 172.1, "CCSD(T)": 174.8}, "agreement": "The 5 values agree on its sign. They span 23 kJ/mol, or 14% of ωB97M-V's.", "its_parts_kJ_per_mol": {"ωB97M-V electronic energy": 164.5, "spin–orbit shift": 0.0, "PBE0-D3(BJ) zero-point energy": 2.9, "heating to 298 K": -4.8}, "PBE0-D3(BJ)_entropy_at_298_K_J_per_mol_K": -133, "ωB97M-V_Gibbs_energy_at_1_bar_kJ_per_mol": {"298 K": 202, "500 K": 228, "700 K": 252}, "D3(BJ)_dispersion's_part_of_PBE0's_value_kJ_per_mol": -15.6}, "saddle_in_PBE0-D3(BJ)": {"imaginary_wavenumber_cm⁻¹": 134, "breaking": [{"bond": "N–H", "length_Å": 1.059, "order": 0.71}, {"bond": "Si–Si", "length_Å": 3.157, "order": 0.25}], "forming": [{"bond": "Si–H", "length_Å": 2.295, "order": 0.14}, {"bond": "Si–N", "length_Å": 1.905, "order": 0.6}], "moving_hydrogen's_intrinsic_charge_e": 0.3, "centre's_intrinsic_charge_e": 0.25, "atoms_Å": "Si 0.000 0.000 0.000; Si -1.364 -1.868 -0.230; H -0.644 -2.934 -0.960; H -2.612 -1.484 -0.940; H -1.756 -2.375 1.119; Si -0.058 0.691 2.273; H 0.723 1.940 2.514; H 0.535 -0.391 3.103; H -1.445 0.943 2.766; Si 2.213 -0.143 -0.677; H 2.391 -1.262 -1.632; H 3.107 -0.351 0.501; H 2.592 1.154 -1.299; Si -0.100 -0.358 -3.135; H -0.024 -1.853 -3.242; H 1.129 0.102 -3.871; H -1.212 -0.013 -4.096; N -0.857 1.558 -0.683; H -0.858 1.266 -1.701; H -1.798 1.710 -0.327; H -0.315 2.409 -0.554"}}, "rates": {"method": "Transition-state theory for this one path, with no tunnelling or recrossing, for a free precursor molecule in 100 Pa of the co-reactant. It's capped where the step or its reverse would outrun the collisions of hard spheres 5 Å across. Where the two bind by over about 90 kJ/mol, most of the precursor can be held as their complex, and reacts more slowly than this. It's the forward rate alone, in the high-pressure limit, so a small molecule at a reactor's pressure can be far slower, and a surface far faster. The rates aren't checked against measurements, and an error of 10 kJ/mol changes one 8-fold at 300 °C. The methods share their entropies, whose error can be tenfold too, and isn't in the spread.", "200 °C": {"log10_of_the_rate_per_s": {"ωB97M-V": -14.8, "PBE0-D3(BJ)": -13.5, "r²SCAN-D4": -14.1, "ωB97M(2)": -15.8, "CCSD(T)": -16.1}, "spread_across_methods_in_powers_of_ten": 2.6, "in_ωB97M-V": {"set_by": "the saddle", "ΔH_kJ_per_mol": 163, "log10_of_the_prefactor_of_exp(−ΔH/RT)_per_s": 3.2}}, "300 °C": {"log10_of_the_rate_per_s": {"ωB97M-V": -11.5, "PBE0-D3(BJ)": -10.5, "r²SCAN-D4": -10.9, "ωB97M(2)": -12.3, "CCSD(T)": -12.6}, "spread_across_methods_in_powers_of_ten": 2.1, "in_ωB97M-V": {"set_by": "the saddle", "ΔH_kJ_per_mol": 163, "log10_of_the_prefactor_of_exp(−ΔH/RT)_per_s": 3.4}}, "400 °C": {"log10_of_the_rate_per_s": {"ωB97M-V": -9.1, "PBE0-D3(BJ)": -8.3, "r²SCAN-D4": -8.7, "ωB97M(2)": -9.9, "CCSD(T)": -10.1}, "spread_across_methods_in_powers_of_ten": 1.8, "in_ωB97M-V": {"set_by": "the saddle", "ΔH_kJ_per_mol": 164, "log10_of_the_prefactor_of_exp(−ΔH/RT)_per_s": 3.6}}}, "species": [{"species": "Si5H12", "name": "neopentasilane", "formula": "H12Si5", "spin": "singlet", "starts_relaxed": {"by the learned potential": 16, "by DFT, until clearly higher": 1}, "in_PBE0-D3(BJ)": {"bonds_to_the_centre": [{"ligand": "SiH3", "count": 4, "distances_Å": {"Si–Si": 2.336}, "bond_order": 0.99, "relaxed_force_constant_N_per_m": 163, "ligand's_intrinsic_charge_e": 0.03}], "angles_degrees": {"Si–Si–Si": [109, 110]}, "centre's_charge_e": {"intrinsic": -0.14, "Bader": -0.01}, "dipole_moment_D": 0.01, "highest_filled_level_eV": -8.01, "orbital_gap_eV": 7.59, "zero_point_energy_kJ_per_mol": 263.5, "entropy_at_298_K_J_per_mol_K": 445, "strongest_harmonic_infrared_bands_[cm⁻¹,km/mol]": [[853, 1311], [940, 240], [2201, 244], [2217, 607]], "atoms_Å": "Si 0.000 0.000 0.000; Si -0.513 -2.237 0.436; H 0.234 -3.125 -0.494; H -1.969 -2.476 0.258; H -0.139 -2.588 1.832; Si -1.180 1.372 1.476; H -0.874 2.802 1.206; H -0.803 1.061 2.881; H -2.643 1.160 1.317; Si 2.294 0.335 0.281; H 3.057 -0.528 -0.659; H 2.696 -0.004 1.672; H 2.646 1.755 0.016; Si -0.600 0.518 -2.197; H 0.137 -0.353 -3.150; H -0.274 1.937 -2.499; H -2.060 0.312 -2.393"}}, {"species": "NH3", "name": "ammonia", "formula": "H3N", "smiles": "N", "spin": "singlet"}, {"species": "Si(SiH3)3(NH2)", "name": "aminotris(silyl)silane", "formula": "H11NSi4", "spin": "singlet", "starts_relaxed": {"by the learned potential": 24, "by DFT, until clearly higher": 1}, "in_PBE0-D3(BJ)": {"bonds_to_the_centre": [{"ligand": "SiH3", "count": 2, "distances_Å": {"Si–Si": 2.34}, "bond_order": 0.96, "relaxed_force_constant_N_per_m": 163, "ligand's_intrinsic_charge_e": -0.01}, {"ligand": "SiH3", "count": 1, "distances_Å": {"Si–Si": 2.352}, "bond_order": 0.92, "relaxed_force_constant_N_per_m": 153, "ligand's_intrinsic_charge_e": -0.05}, {"ligand": "NH2", "count": 1, "distances_Å": {"Si–N": 1.738}, "bond_order": 0.91, "relaxed_force_constant_N_per_m": 344, "ligand's_intrinsic_charge_e": -0.33}], "angles_degrees": {"N–Si–Si": [109, 115], "Si–Si–Si": [108, 109]}, "centre's_charge_e": {"intrinsic": 0.41}, "dipole_moment_D": 1.36, "highest_filled_level_eV": -6.93, "orbital_gap_eV": 6.05, "zero_point_energy_kJ_per_mol": 265.1, "entropy_at_298_K_J_per_mol_K": 444, "strongest_harmonic_infrared_bands_[cm⁻¹,km/mol]": [[837, 289], [852, 379], [2191, 190], [2211, 187], [2217, 170]], "atoms_Å": "Si 0.000 0.000 0.000; Si -1.412 1.361 1.276; H -1.068 1.254 2.721; H -1.236 2.777 0.858; H -2.840 0.981 1.105; Si -0.740 0.009 -2.220; H -2.182 -0.340 -2.319; H -0.530 1.363 -2.800; H 0.037 -0.971 -3.029; Si 2.146 0.962 0.042; H 2.674 1.018 1.434; H 3.101 0.161 -0.775; H 2.114 2.348 -0.502; N -0.099 -1.625 0.609; H 0.328 -2.369 0.079; H 0.036 -1.783 1.596"}}, {"species": "SiH4", "name": "silane", "formula": "H4Si", "smiles": "[SiH4]", "spin": "singlet"}], "run_times": ["search over shapes, conformers and spins, with the learned potential OrbMol-v2, 4 runs (4 to 17 atoms): 10 to 39 s each on 4 vCPUs (AMD EPYC).", "PBE0-D3(BJ) relaxations and vibrations, in the DFT code, 2 runs (16 to 17 atoms): 67 to 84 s each on 8 vCPUs (AMD EPYC).", "single points in four functionals, with PBE0's charges and bond orders, in the DFT code, 3 runs (16 to 21 atoms): 53 to 106 s each on 8 vCPUs (AMD EPYC).", "PBE0-D3(BJ) relaxations and vibrations, in the DFT code, 2 runs (4 to 5 atoms): 7 to 10 s each on 4 vCPUs (AMD EPYC).", "single points in four functionals, with PBE0's charges and bond orders, in the DFT code, 2 runs (4 to 5 atoms): 12 to 15 s each on 4 vCPUs (AMD EPYC).", "CCSD(T) in a triple-zeta basis, and MP2 in a quadruple-zeta one, in the DFT code, 3 runs (16 to 21 atoms): 64 to 350 s each on 16 vCPUs (AMD EPYC).", "CCSD(T) in a triple-zeta basis, and MP2 in a quadruple-zeta one, in the DFT code, 2 runs (4 to 5 atoms): 3 to 5 s each on 4 vCPUs (AMD EPYC).", "search for the saddle point, with the learned potential OrbMol-v2 (21 atoms): 311 s on 4 vCPUs (AMD EPYC).", "PBE0-D3(BJ) saddle search and vibrations, in the DFT code (21 atoms): 156 s on 8 vCPUs (AMD EPYC)."]}